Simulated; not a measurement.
{"property": "core-level binding energies and their shifts (XPS)", "surface": "bare β-Ga₂O₃(010)", "species": "AlMe3 (trimethylaluminium), after a reaction on the surface. It is split into C2H6Al (bonded to the surface's Ga and O) and CH3 (bonded to the surface's Ga). Within the adsorbate 1 Al–C bond opened. Within the slab 1 Ga–O bond opened and 1 Ga–O bond formed.", "structure_from": "r²SCAN+rVV10 in our DFT code relaxed it, after a search with a learned potential. That search was for the whole adsorbate and met this product on the way, so other products may lie lower, and the barrier to it wasn't calculated. In that functional it lies at -4.84 eV from the clean slab and the free adsorbate.", "series": ["Core levels of the products of the adsorption of the methylaluminium chlorides on bare β-Ga₂O₃(010), changing the number of Cl", "Core levels of the products of the adsorption of compounds of Al on bare β-Ga₂O₃(010), changing the ligands", "Core levels of the products of the adsorption of AlMe3 on bare oxides, changing the oxide", "Core levels of the products of the adsorption of AlMe3 on β-Ga₂O₃(010), changing how the surface is ended"], "slab": "The slab was cut from the bulk crystal, with 6 planes, of which the lowest 2 are held. Its back is bare and relaxed. Here its cell has 48 Ga, 72 O, Al, 3 C and 9 H in all, on 1.37 nm², which makes 0.73 of the added species per nm². The clean face is metastable, as a rearranged form of a slab of 120 atoms lies about 1.2 eV lower in r²SCAN+rVV10.", "definition": "A binding energy is the energy that takes one electron out of that atom's core shell, with the other electrons relaxed and the nuclei held, as in the main line of an X-ray photoelectron spectrum (XPS). It counts from the clean face's vacuum level, with the substrate's own lines held where they are on the clean face, as spectra are aligned in practice. A measured spectrum counts from the sample's Fermi level, and so lies several eV lower, so it's the distances between the lines here, the substrate's included, that compare with one. A shift is this line less the other, so that a positive one is a higher binding energy. Its initial-state part is the change in the depth of the shell's Kohn–Sham level without a hole, and its final-state part is the rest, which is negative where the hole is better screened. Satellites, multiplets and vibrations are left out.", "method": "Plane-wave PAW DFT in VASP 6.6.1, in r²SCAN, HSE06 and PBEsol, all on that one structure, with a cutoff of 450 eV, real-space projectors, Gaussian smearing of 0.05 eV, the Γ point, and the Coulomb kernel cut off across the vacuum. The PAW files are Ga_d, O, Al_GW, C and H. Each energy is the difference of two self-consistent total energies, with and without the hole (ΔSCF). The hole is spherical and has no spin, and the rest of the core is frozen. The runs have no spin. The electron leaves the slab. Our own classical correction turns the thin slab, with a hole in every cell, into a thick solid with one hole. It treats the hole as a charge in a layered dielectric (after Komsa and Pasquarello, Phys. Rev. Lett. 110, 095505, 2013), whose permittivity is the slab's own answer to a field in r²SCAN. With a hole the bands' fillings are held, with few or no empty bands, so VASP's warnings of too few bands and of their order are expected. The energy is minimised until a step gains under 3 meV, or for at most 16 steps (twice, if those still gain over 30), in PBEsol from the ground state's orbitals, and then in each other functional from the last one's. That aims at the state which grows out of the ground state, though where the hole pulls an empty level down, electrons can drift into it. Charges are Bader's, from critic2, and count the hole's own. They're only a rough guide to a shift, since a hole makes its atom's basin swell, and the border between two atoms of one element moves easily. So a species' gain of Bader electrons overstates what the hole draws from the slab, most of all where its atom is bonded to the surface. A bond here is a distance within about 0.4 Å of the sum of two covalent radii. For H that is 0.3 Å, so a line's fragment may be named without an H that bridges to the surface.", "scale": "The calculation gives only differences, so each functional is made to match one measured line of each element, which no shift depends on: Al 2p3/2 at 72.7 eV from the Fermi level in aluminium (as given by Preobrajenski et al., 2021), with HSE06 made to match r²SCAN on AlCl3 gas instead; C 1s at 290.84 eV in CH4 gas (as given by Wang and Chong, 2025); Ga 2p3/2 at 1116.4 eV from the Fermi level in gallium (as given by the X-Ray Data Booklet), with HSE06 made to match r²SCAN on GaMe3 gas instead; O 1s at 539.9 eV in H2O gas (as given by Ozaki et al., 2016). ", "known_errors": "Our lab check was on OH, water and small molecules on oxides, half of them on TiO₂. r²SCAN missed 14 measured shifts between two lines of one element in one sample by 0.30 eV on average, or 11% of their mean size (HSE06 by 0.31 eV and PBEsol by 0.29 eV), and by 1.1 at most, and had the right sign in 14 of the 14 of 0.2 eV or more. It missed 4 distances between lines of unlike elements by 0.34 eV on average, or 0.16% (HSE06 by 0.26 eV and PBEsol by 0.53 eV), and by 0.5 at most. That met our own marks. It had no case like this one, with such a species on this sort of substrate, so these values' errors may be larger. The scale of Al and Ga is set in a metallic crystal, and carries over to other materials less well. On such scales r²SCAN's binding energies of gases were off from measurements by -0.1 to +0.1 eV for Sn, -1.2 to -0.3 eV for Ti, -1.1 to -0.3 eV for Cr, +0.3 to +0.4 eV for Fe and +0.2 to +0.9 eV for Co (at most 0.3%), and no other element was tested. A distance between such a line and another element's has that error too, and shifts between like compounds should be surer. On the molecules by which we chose the PAW files, r²SCAN's shifts differed on average from those of all-electron PySCF, whose whole core relaxes, by 0.15 eV for Al (6%; 6 molecules; 0.09 eV in the final-state part alone), 0.05 eV for C (1%; 10 molecules; 0.03 eV in the final-state part alone), 0.04 eV for Ga (2%; 4 molecules; 0.29 eV in the final-state part alone) and 0.03 eV for O (2%; 8 molecules; 0.05 eV in the final-state part alone). In tests on a few insulators and semiconductors, a line moved by 0.03 eV on average and 0.16 at most with the holes twice as far apart, at the same coverage (21 holes, in PBEsol); by 0.03 eV on average and 0.10 at most with a thicker slab (9 holes, in PBEsol); by 0.01 eV on average and 0.08 at most with a finer k-mesh (15 holes, in PBEsol); by 0.03 eV on average and 0.13 at most with a cutoff of 600 eV and exact projectors (9 holes, in r²SCAN). Between our thin slabs of one compound, the distance of the substrate's own lines from each other varies by up to about 0.4 eV (0.7 in SrTiO₃). No shift of a surface species from a free molecule was checked against measurements, and such a one also has the error of the face's vacuum level. The lines are for this coverage, and include the field of the species in the other cells. In three PBEsol tests outside metals, a quarter of the coverage moved a line by 0.14 to 0.37 eV, or 14 to 27% of the species' change to the vacuum level. A line also depends on its structure: bonds 0.02 Å shorter moved one molecule's Hf 4f by 0.22 eV.", "not_calculated": "The lines of 1 further sort of atom in or beside the species.", "substrate": {"about": "Its own lines are of a hole on one atom near the clean slab's middle, which is only 4 Å under its outermost atoms, moved by their initial-state shifts to the mean of that element's atoms there.", "binding_energy_eV": {"Ga 2p3/2": {"r²SCAN": 1123.11, "HSE06": 1123.21, "PBEsol": 1122.89}, "O 1s": {"r²SCAN": 536.34, "HSE06": 536.29, "PBEsol": 536.42}}, "standard_deviation_of_those_atoms'_levels_in_r²SCAN_eV": {"Ga": 0.11, "O": 0.21}, "electronic_permittivity_in_the_slab's_middle_in_r²SCAN": 3.9, "change_of_the_vacuum_level_from_the_clean_face's_in_r²SCAN_eV": -0.5}, "lines": [{"line": "Al 2p3/2", "atom": "Al1", "which_is": "Al in C2H6Al, bonded to 2 C, and to 2 O of the surface", "atoms_like_it_with_itself": 1, "bond_lengths_ang": {"C": [1.93, 2.13], "surface O": [1.76, 1.81]}, "height_over_the_clean_face's_outermost_heavy_atom_ang": 1.2, "binding_energy_eV": {"r²SCAN": 80.11, "HSE06": 80.08, "PBEsol": 79.94}, "shifts": [{"from": "free AlMe3's Al bonded to 3 C", "eV": {"r²SCAN": 0.77, "HSE06": 0.78, "PBEsol": 0.62}, "initial-state_part_in_r²SCAN_eV": 2.06, "final-state_part_in_r²SCAN_eV": -1.29}], "in_r²SCAN": {"bader_charge_without_and_with_the_hole_e": [2.38, 2.61], "species'_gain_of_bader_electrons_with_the_hole": 0.31, "correction_for_the_hole's_images_already_included_eV": 2.41}}, {"line": "C 1s", "atom": "C2", "which_is": "C in C2H6Al, bonded to 3 H and Al, and to Ga of the surface", "atoms_like_it_with_itself": 1, "bond_lengths_ang": {"H": [1.1, 1.1, 1.1], "Al": [2.13], "surface Ga": [2.1]}, "height_over_the_clean_face's_outermost_heavy_atom_ang": 1.8, "binding_energy_eV": {"r²SCAN": 290.64, "HSE06": 290.67, "PBEsol": 290.69}, "shifts": [{"from": "free AlMe3's C bonded to 3 H and Al", "eV": {"r²SCAN": 1.19, "HSE06": 1.19, "PBEsol": 1.14}, "initial-state_part_in_r²SCAN_eV": 2.64, "final-state_part_in_r²SCAN_eV": -1.45}], "in_r²SCAN": {"bader_charge_without_and_with_the_hole_e": [-0.85, -1.43], "species'_gain_of_bader_electrons_with_the_hole": 0.29, "correction_for_the_hole's_images_already_included_eV": 2.44}}, {"line": "C 1s", "atom": "C3", "which_is": "C in CH3, bonded to 3 H, and to Ga of the surface", "atoms_like_it_with_itself": 1, "bond_lengths_ang": {"H": [1.09, 1.09, 1.09], "surface Ga": [1.95]}, "height_over_the_clean_face's_outermost_heavy_atom_ang": 1.8, "binding_energy_eV": {"r²SCAN": 289.27, "HSE06": 289.27, "PBEsol": 289.36}, "shifts": [{"from": "free AlMe3's C bonded to 3 H and Al", "eV": {"r²SCAN": -0.18, "HSE06": -0.21, "PBEsol": -0.18}, "initial-state_part_in_r²SCAN_eV": 1.23, "final-state_part_in_r²SCAN_eV": -1.41}], "in_r²SCAN": {"bader_charge_without_and_with_the_hole_e": [-0.45, -1.25], "species'_gain_of_bader_electrons_with_the_hole": 0.39, "correction_for_the_hole's_images_already_included_eV": 2.44}}, {"line": "C 1s", "atom": "C4", "which_is": "C in C2H6Al, bonded to 3 H and Al", "atoms_like_it_with_itself": 1, "bond_lengths_ang": {"H": [1.09, 1.09, 1.1], "Al": [1.93]}, "height_over_the_clean_face's_outermost_heavy_atom_ang": 2.8, "binding_energy_eV": {"r²SCAN": 289.46, "HSE06": 289.51, "PBEsol": 289.57}, "shifts": [{"from": "free AlMe3's C bonded to 3 H and Al", "eV": {"r²SCAN": 0.01, "HSE06": 0.03, "PBEsol": 0.02}, "initial-state_part_in_r²SCAN_eV": 0.95, "final-state_part_in_r²SCAN_eV": -0.94}], "in_r²SCAN": {"bader_charge_without_and_with_the_hole_e": [-0.7, -1.39], "species'_gain_of_bader_electrons_with_the_hole": 0.15, "correction_for_the_hole's_images_already_included_eV": 2.64}}, {"line": "Ga 2p3/2", "atom": "Ga5", "which_is": "surface Ga bonded to 3 O, and to C of the species", "atoms_like_it_with_itself": 2, "bond_lengths_ang": {"O": [1.86, 1.89, 1.95], "species C": [1.95]}, "height_over_the_clean_face's_outermost_heavy_atom_ang": 0.1, "binding_energy_eV": {"r²SCAN": 1122.86, "HSE06": 1122.91, "PBEsol": 1122.73}, "shifts": [{"from": "the substrate's own line", "eV": {"r²SCAN": -0.25, "HSE06": -0.31, "PBEsol": -0.17}, "initial-state_part_in_r²SCAN_eV": -0.12, "final-state_part_in_r²SCAN_eV": -0.13}], "in_r²SCAN": {"bader_charge_without_and_with_the_hole_e": [1.68, 2.04], "range_of_the_like_atoms'_initial-state_shifts_from_this_one_eV": [0.0, 0.08], "correction_for_the_hole's_images_already_included_eV": 2.25}}, {"line": "O 1s", "atom": "O6", "which_is": "surface O bonded to 2 Ga, and to Al of the species", "atoms_like_it_with_itself": 1, "bond_lengths_ang": {"Ga": [1.91, 1.95], "species Al": [1.76]}, "height_over_the_clean_face's_outermost_heavy_atom_ang": 0.0, "binding_energy_eV": {"r²SCAN": 536.83, "HSE06": 536.79, "PBEsol": 536.88}, "shifts": [{"from": "the substrate's own line", "eV": {"r²SCAN": 0.49, "HSE06": 0.49, "PBEsol": 0.45}, "initial-state_part_in_r²SCAN_eV": 0.3, "final-state_part_in_r²SCAN_eV": 0.19}], "in_r²SCAN": {"bader_charge_without_and_with_the_hole_e": [-1.45, -0.86], "correction_for_the_hole's_images_already_included_eV": 2.25}}, {"line": "O 1s", "atom": "O7", "which_is": "surface O bonded to 2 Ga, and to Al of the species", "atoms_like_it_with_itself": 1, "bond_lengths_ang": {"Ga": [1.89, 1.91], "species Al": [1.81]}, "height_over_the_clean_face's_outermost_heavy_atom_ang": 0.4, "binding_energy_eV": {"r²SCAN": 537.76, "HSE06": 537.75, "PBEsol": 537.78}, "shifts": [{"from": "the substrate's own line", "eV": {"r²SCAN": 1.42, "HSE06": 1.46, "PBEsol": 1.36}, "initial-state_part_in_r²SCAN_eV": 1.3, "final-state_part_in_r²SCAN_eV": 0.12}], "in_r²SCAN": {"bader_charge_without_and_with_the_hole_e": [-1.41, -0.85], "correction_for_the_hole's_images_already_included_eV": 2.24}}, {"line": "Ga 2p3/2", "atom": "Ga8", "which_is": "surface Ga bonded to 5 O", "atoms_like_it_with_itself": 1, "bond_lengths_ang": {"O": [1.83, 1.9, 1.91, 1.99, 2.12]}, "height_over_the_clean_face's_outermost_heavy_atom_ang": -1.7, "binding_energy_eV": {"r²SCAN": 1123.56, "HSE06": 1123.69, "PBEsol": 1123.31}, "shifts": [{"from": "the substrate's own line", "eV": {"r²SCAN": 0.45, "HSE06": 0.47, "PBEsol": 0.42}, "initial-state_part_in_r²SCAN_eV": 0.49, "final-state_part_in_r²SCAN_eV": -0.04}], "in_r²SCAN": {"bader_charge_without_and_with_the_hole_e": [1.94, 2.31], "correction_for_the_hole's_images_already_included_eV": 2.11}}, {"line": "O 1s", "atom": "O9", "which_is": "surface O bonded to 4 Ga", "atoms_like_it_with_itself": 1, "bond_lengths_ang": {"Ga": [1.91, 1.93, 2.14, 2.22]}, "height_over_the_clean_face's_outermost_heavy_atom_ang": -1.6, "binding_energy_eV": {"r²SCAN": 536.85, "HSE06": 536.82, "PBEsol": 536.92}, "shifts": [{"from": "the substrate's own line", "eV": {"r²SCAN": 0.51, "HSE06": 0.53, "PBEsol": 0.49}, "initial-state_part_in_r²SCAN_eV": 0.83, "final-state_part_in_r²SCAN_eV": -0.32}], "in_r²SCAN": {"bader_charge_without_and_with_the_hole_e": [-1.3, -0.81], "correction_for_the_hole's_images_already_included_eV": 2.11}}], "agreement_of_the_functionals": {"shifts_whose_sign_they_agree_on": 8, "shifts_whose_sign_they_disagree_on": 0, "other_shifts_within_0.1_eV_of_zero_in_one_or_more": 1, "their_mean_span": "0.07 eV, or 12% of the shifts' mean size"}, "clean_face's_top_atoms'_binding_energies_in_r²SCAN_eV": ["O bonded to 2 Ga, 0.0 Å deep: 535.48", "Ga bonded to 3 O, 0.4 Å deep: 1123.61", "O bonded to 3 Ga, 0.0 Å deep: 536.66", "Ga bonded to 4 O, 0.4 Å deep: 1123.31", "Ga bonded to 6 O, 1.5 Å deep: 1123.10", "O bonded to 4 Ga, 1.7 Å deep: 536.50", "Ga bonded to 4 O, 1.5 Å deep: 1122.93", "O bonded to 3 Ga, 1.7 Å deep: 536.18"], "structure": {"about": "In Å, with z along the outward normal. The atoms with lines are numbered, and the rest of the species and the slab's nearest atoms follow.", "cell_ang": [[11.595, 0.0, 0.0], [-2.913, 11.854, 0.0], [0.0, 0.0, 22.0]], "atoms": ["Al1 0.00 0.00 0.00", "C2 0.49 -1.99 0.57", "C3 -3.22 -1.71 0.59", "C4 -0.37 1.01 1.61", "Ga5 -2.97 -0.83 -1.13", "O6 -1.22 0.01 -1.27", "O7 1.46 0.65 -0.85", "Ga8 -0.35 0.05 -2.96", "O9 2.78 1.92 -2.81", "H -1.27 0.68 2.13", "H -0.52 2.07 1.36", "H 0.46 0.97 2.32", "H -0.30 -1.84 1.32", "H 1.40 -1.47 0.90", "H 0.81 -3.02 0.77", "H -2.76 -2.69 0.60", "H -2.82 -1.08 1.39", "H -4.29 -1.81 0.78", "O -1.46 0.10 -4.42", "O -4.30 0.44 -1.42", "O -2.94 -1.80 -2.75", "Ga 2.98 -0.02 -1.75", "O 0.05 -1.80 -2.85", "Ga 1.40 2.42 -1.59", "Ga 4.34 3.06 -2.70", "O 0.01 2.00 -2.83", "Ga 0.05 -2.85 -1.29", "O 1.23 0.24 -4.36", "Ga 1.49 2.18 -4.49", "O 1.50 -4.02 -1.40", "O -1.44 -3.80 -1.26", "O -4.24 -4.16 -1.24", "Ga -0.19 0.05 -5.85", "O 4.44 0.04 -4.28", "O 1.39 4.07 -4.28", "O 4.62 0.20 -1.24", "O 4.29 4.06 -4.29", "O 1.42 4.13 -1.24", "O 5.88 2.04 -2.95", "O 4.30 4.14 -1.26", "Ga -3.03 -0.87 -4.35", "O 2.69 2.23 -5.96"]}, "run_times": ["the ground state of a slab in VASP, in PBEsol and then r²SCAN and then HSE06, with its answer to a field (133 atoms): 4,733 s on 16 vCPUs (AMD EPYC).", "a core hole of a slab in VASP, in PBEsol and then r²SCAN and then HSE06, 9 runs (133 atoms): 1,464 to 2,909 s each on 16 vCPUs (AMD EPYC, Intel Xeon)."]}